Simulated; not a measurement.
{"material": "amorphous SiO₂/largely crystalline HfO₂ with an oxide layer of 50% Be and 50% Nb, at 10.9×10¹⁴ cations/cm²", "family": "thinner and thicker dipole layers between amorphous silica and largely crystalline hafnia", "design": {"dopant": "Nb", "codopant": "Be", "share": 50, "cations": 12}, "added_cations_1e14_per_cm2": {"Be": 5.44, "Nb": 5.44}, "method": "Learned potentials made this structure. NEP89 quenched the two films, and PET-MAD relaxed them, and then, with every mass set to 25 u, melted the middle of the stack at 5000 K, held it at 3200 K for 4.5 ps, cooled it to 1400 K in 9 ps and then to 100 K, and relaxed it. r²SCAN at 500 eV (PAW, Γ point, dipole correction) then relaxed it for up to 12 steps, towards 0.12 eV/Å. Atoms tagged 0 stayed where the potentials put them, and those tagged 2 moved as one body. The undoped stacks' and crystalline oxides' values were calculated beforehand in the DFT code, with the same PAW files. A threshold shift is the vacuum step of a blank, which is the same stack with a layer of HfO₂, less this stack's. The blank's layer has as many cations as this one. What HSE06 adds to the blank is taken from a blank with eight. No cell was tested for whether bonds still join the silica to the hafnia.", "check_against_measurements": "At this dose the method failed its check. With La, Al and Y, mean shifts from the blank were 0.37 V off, where predicting no shift gives 0.29, though the three came out in the measured order. From the stack with no layer, which wasn't the check's zero, they were 0.20 V off. The measured values were interpolated or scaled from other doses, and the other elements and quantities are unchecked at this one. No measured shift was compared for Be. No measured shift was compared for Nb.", "limits": "There is no silicon channel, gate metal or fixed charge, and the layer was put at the interface by hand. The potentials have no explicit long-range electrostatics. PET-MAD's energies favour large dipoles more than r²SCAN's do, so it probably exaggerates differences between layers. The slab's free faces can set its gap. The melt's height is fixed by an assumed volume for each oxide, which the added thickness mostly repeats.", "note": "This is one small glass. Its step scatters from glass to glass by 0.6 to 1.2 V, depending on the layer, so only the mean of many is a prediction. A state's shares are as the DFT code divides it among the atoms, and another division would give other shares.", "zero_of_the_shifts": "The blank only adds HfO₂ to HfO₂, which should shift nothing, yet its vacuum step lies 0.41 ± 0.05 V from that of the stack with no layer, for an unknown cause. So the zero of these shifts is unsure by about that much, and those from the blank were mostly more negative than the measured ones. This layer's mean shift is negative from the blank and positive from the stack with no layer, so the calculation doesn't show which way it moves a threshold.", "threshold_shift_of_all_cells_V": {"mean": -0.128, "standard_error": 0.07, "cells": 126, "mean_from_the_stack_with_no_layer": 0.292}, "r2SCAN": {"vacuum_step_hafnia_less_silica_eV": -2.664, "slab_gap_eV": 3.257, "highest_filled_state_shares": {"O": 0.92, "Si": 0.0, "Hf": 0.05, "Nb": 0.0, "Be": 0.02}, "lowest_empty_state_shares": {"O": 0.34, "Si": 0.0, "Hf": 0.07, "Nb": 0.58, "Be": 0.01}, "threshold_shift_V": 0.773, "largest_force_left_eV_per_angstrom": 0.089, "dopants": {"Be": {"effective_coordination_number": 2.88, "oxygen_bond_angstrom": 1.557, "share_of_its_oxygens_on_Si": 0.47, "share_of_its_oxygens_on_Hf": 0.59}, "Nb": {"effective_coordination_number": 5.06, "oxygen_bond_angstrom": 1.944, "share_of_its_oxygens_on_Si": 0.27, "share_of_its_oxygens_on_Hf": 0.67}}, "Si_O_Si_bridges": 40, "oxygens_on_one_Si": 17, "O_O_bonds": 0}, "structure_from_the_learned_potentials": {"cell_angstrom": [10.5, 10.5, 30.0], "elements": "O Si O O O O O O Si Si O O O Si O O O Si O O Si O O O Si Si O Si Si Si Si O O O O O O Si Si O Si O Si O O O O O Si Si O O O Si O O O Si O O Si O Si O O Si Si O O O O O Hf O O O Hf O O O O O O O O O Hf O Hf O O O O O O O Hf O O O O O Hf O Hf O O O Hf O Hf Hf Hf O O O Hf O Hf Hf O O O Hf Hf O Hf O Hf O O Hf O O O Hf O Hf Hf Hf O Hf O O O Nb O Nb O Nb O O Nb O O Be O Be O Be Be Be O O O O O Nb O O O O Nb O O Be O", "tags": "110000110001111101010001101100011000100010010101110001001001010101101000212111222211222212122122111221111212222212121111211221222122111112122111111111111111111111111111111111111", "positions_angstrom": [[6.644, 9.015, 10.578], [0.83, 1.043, 9.428], [7.84, 9.416, 5.826], [8.157, 5.403, 7.615], [1.144, 0.239, 6.072], [3.814, 4.537, 5.813], [6.286, 0.051, 12.775], [6.408, 0.976, 9.97], [5.002, 1.686, 6.348], [2.759, 5.348, 6.775], [5.724, 2.92, 5.602], [1.545, 9.958, 14.934], [4.258, 9.844, 9.991], [3.147, 10.394, 11.072], [8.384, 9.191, 12.522], [9.891, 4.114, 15.249], [7.448, 3.324, 9.123], [8.541, 5.384, 11.482], [1.737, 1.59, 8.194], [0.716, 0.898, 13.087], [8.158, 5.497, 5.987], [0.932, 2.723, 5.874], [3.029, 6.828, 6.194], [9.217, 4.868, 10.091], [9.385, 8.182, 11.764], [9.995, 9.21, 8.878], [9.968, 8.693, 10.369], [10.469, 1.952, 12.092], [6.322, 9.556, 6.392], [4.019, 7.942, 6.81], [8.679, 4.283, 8.665], [1.291, 5.3, 13.891], [8.404, 6.972, 11.327], [1.177, 5.092, 6.674], [6.14, 9.698, 8.009], [0.122, 8.522, 5.829], [7.215, 4.517, 11.799], [4.744, 5.787, 8.672], [5.435, 4.437, 6.056], [9.903, 0.354, 8.927], [6.77, 9.1, 12.196], [5.652, 0.36, 5.731], [0.051, 3.935, 6.452], [8.295, 0.748, 14.813], [9.838, 3.474, 7.847], [5.169, 3.18, 10.417], [8.956, 8.503, 7.865], [1.745, 0.006, 10.261], [6.358, 4.14, 13.223], [6.106, 2.425, 9.289], [4.578, 7.365, 8.246], [5.369, 8.294, 5.978], [9.338, 4.465, 5.498], [10.379, 4.536, 13.759], [8.583, 6.984, 5.587], [2.973, 9.179, 6.719], [0.412, 2.13, 10.557], [1.333, 9.26, 6.676], [5.412, 1.902, 7.893], [9.348, 5.367, 12.884], [9.041, 8.372, 6.243], [2.735, 9.351, 12.308], [1.845, 1.586, 6.575], [8.282, 5.763, 17.074], [5.596, 4.886, 7.619], [1.417, 1.039, 14.574], [5.827, 9.987, 9.581], [3.397, 1.702, 6.165], [5.98, 7.948, 12.94], [3.217, 5.222, 8.358], [0.969, 8.95, 8.233], [6.674, 5.241, 5.358], [6.614, 7.737, 24.216], [9.776, 9.502, 20.773], [0.07, 5.998, 24.589], [9.416, 6.068, 21.017], [4.077, 4.281, 17.048], [6.695, 2.427, 20.833], [2.512, 9.494, 24.636], [5.317, 9.486, 24.586], [2.83, 4.239, 22.812], [0.111, 4.25, 22.626], [4.269, 9.418, 20.926], [4.074, 2.557, 20.997], [2.513, 5.988, 24.63], [8.086, 0.74, 22.825], [6.612, 0.737, 24.212], [7.758, 9.491, 24.642], [10.452, 4.206, 20.495], [0.117, 0.741, 22.629], [4.613, 0.761, 19.003], [0.062, 2.502, 24.58], [2.836, 0.739, 22.821], [5.776, 5.436, 17.325], [5.367, 7.731, 22.628], [8.089, 7.744, 22.832], [8.337, 9.424, 18.93], [3.914, 5.344, 15.313], [7.017, 7.755, 18.651], [5.36, 4.236, 22.62], [2.506, 2.493, 24.631], [7.528, 3.236, 14.176], [9.133, 0.956, 16.668], [5.043, 0.634, 16.199], [0.19, 0.937, 20.399], [0.119, 7.755, 22.636], [7.022, 0.525, 18.689], [8.083, 4.245, 22.819], [3.951, 5.988, 23.103], [7.754, 2.49, 24.631], [9.201, 5.994, 23.116], [1.363, 4.243, 24.209], [3.093, 2.179, 19.286], [5.366, 0.733, 22.625], [1.042, 7.509, 15.368], [5.316, 5.982, 24.581], [7.244, 4.29, 16.092], [6.932, 9.36, 20.648], [0.259, 7.613, 20.56], [5.706, 7.663, 20.414], [5.311, 2.489, 24.578], [3.362, 4.433, 19.071], [5.491, 7.624, 15.978], [1.368, 7.744, 24.219], [1.363, 0.743, 24.214], [1.306, 5.814, 20.186], [3.952, 9.49, 23.108], [7.758, 5.987, 24.64], [9.196, 2.494, 23.106], [4.235, 6.108, 20.937], [0.068, 9.502, 24.6], [3.947, 2.49, 23.102], [3.411, 2.252, 17.27], [4.569, 7.467, 18.774], [0.412, 1.74, 15.753], [5.616, 3.99, 20.494], [2.104, 8.189, 19.881], [6.608, 4.238, 24.208], [5.146, 6.795, 14.293], [9.205, 9.494, 23.12], [2.837, 7.742, 22.824], [5.875, 0.597, 20.56], [1.188, 2.75, 19.759], [6.759, 5.732, 20.158], [9.157, 4.419, 19.048], [2.993, 6.352, 19.275], [5.392, 3.192, 18.637], [7.473, 1.415, 13.342], [8.86, 1.637, 12.101], [2.09, 5.988, 15.445], [9.522, 2.466, 21.056], [1.783, 4.24, 16.373], [5.823, 1.601, 17.52], [8.604, 9.637, 16.994], [7.747, 2.391, 16.978], [0.601, 3.381, 15.924], [2.123, 0.382, 19.944], [4.776, 2.239, 11.675], [2.663, 6.344, 17.464], [2.91, 9.533, 20.136], [3.753, 1.492, 15.887], [5.634, 7.074, 17.392], [3.65, 1.276, 11.658], [5.007, 4.936, 12.674], [9.767, 0.644, 18.682], [0.294, 3.311, 12.827], [9.562, 7.597, 18.925], [1.707, 8.528, 13.709], [5.8, 2.556, 12.841], [5.515, 3.171, 16.101], [3.118, 7.31, 14.033], [0.188, 7.972, 12.714], [8.277, 6.099, 18.853], [6.62, 5.336, 14.46], [5.308, 5.797, 10.123], [5.362, 4.712, 11.127], [2.833, 1.722, 14.716]]}, "structure_after_r2SCAN": {"cell_angstrom": [10.5, 10.5, 30.0], "elements": "O Si O O O O O O Si Si O O O Si O O O Si O O Si O O O Si Si O Si Si Si Si O O O O O O Si Si O Si O Si O O O O O Si Si O O O Si O O O Si O O Si O Si O O Si Si O O O O O Hf O O O Hf O O O O O O O O O Hf O Hf O O O O O O O Hf O O O O O Hf O Hf O O O Hf O Hf Hf Hf O O O Hf O Hf Hf O O O Hf Hf O Hf O Hf O O Hf O O O Hf O Hf Hf Hf O Hf O O O Nb O Nb O Nb O O Nb O O Be O Be O Be Be Be O O O O O Nb O O O O Nb O O Be O", "tags": "110000110001111101010001101100011000100010010101110001001001010101101000212111222211222212122122111221111212222212121111211221222122111112122111111111111111111111111111111111111", "positions_angstrom": [[6.744, 8.965, 10.513], [0.856, 1.008, 9.414], [7.84, 9.416, 5.826], [8.157, 5.403, 7.615], [1.144, 0.239, 6.072], [3.814, 4.537, 5.813], [6.266, -0.189, 12.787], [6.422, 0.946, 9.977], [5.002, 1.686, 6.348], [2.759, 5.348, 6.775], [5.724, 2.92, 5.602], [1.584, 9.772, 14.833], [4.31, 9.762, 10.016], [3.178, 10.32, 11.065], [8.407, 9.04, 12.558], [9.89, 4.001, 15.223], [7.448, 3.324, 9.123], [8.665, 5.329, 11.455], [1.737, 1.59, 8.194], [0.923, 0.876, 13.0], [8.158, 5.497, 5.987], [0.932, 2.723, 5.874], [3.029, 6.828, 6.194], [9.322, 4.841, 10.051], [9.454, 8.11, 11.75], [9.995, 9.21, 8.878], [10.004, 8.72, 10.387], [10.497, 1.8, 12.043], [6.322, 9.556, 6.392], [4.019, 7.942, 6.81], [8.679, 4.283, 8.665], [1.351, 5.037, 13.867], [8.487, 6.91, 11.257], [1.177, 5.092, 6.674], [6.14, 9.698, 8.009], [0.122, 8.522, 5.829], [7.423, 4.357, 11.726], [4.744, 5.787, 8.672], [5.435, 4.437, 6.056], [9.903, 0.354, 8.927], [6.812, 8.916, 12.132], [5.652, 0.36, 5.731], [0.051, 3.935, 6.452], [8.323, 0.49, 14.868], [9.838, 3.474, 7.847], [5.152, 3.094, 10.389], [8.956, 8.503, 7.865], [1.789, -0.028, 10.242], [6.568, 3.894, 13.072], [6.131, 2.388, 9.268], [4.578, 7.365, 8.246], [5.369, 8.294, 5.978], [9.338, 4.465, 5.498], [10.368, 4.433, 13.718], [8.583, 6.984, 5.587], [2.973, 9.179, 6.719], [0.458, 2.098, 10.539], [1.333, 9.26, 6.676], [5.412, 1.902, 7.893], [9.434, 5.419, 12.896], [9.041, 8.372, 6.243], [2.779, 9.233, 12.282], [1.845, 1.586, 6.575], [8.623, 5.529, 16.961], [5.596, 4.886, 7.619], [1.606, 0.862, 14.481], [5.865, 9.947, 9.58], [3.397, 1.702, 6.165], [6.048, 7.671, 12.732], [3.217, 5.222, 8.358], [0.969, 8.95, 8.233], [6.674, 5.241, 5.358], [7.413, 7.425, 23.981], [10.509, 9.19, 20.574], [0.869, 5.686, 24.354], [10.142, 5.759, 20.784], [4.484, 3.989, 16.825], [7.482, 2.156, 20.49], [3.311, 9.183, 24.402], [6.116, 9.174, 24.351], [3.63, 3.927, 22.578], [0.91, 3.938, 22.391], [4.999, 9.102, 20.68], [4.878, 2.159, 20.782], [3.312, 5.677, 24.395], [8.885, 0.428, 22.59], [7.411, 0.426, 23.978], [8.557, 9.179, 24.407], [11.206, 3.897, 20.245], [0.916, 0.43, 22.394], [5.272, 0.396, 18.716], [0.861, 2.19, 24.345], [3.635, 0.428, 22.586], [6.11, 5.144, 17.07], [6.166, 7.42, 22.392], [8.888, 7.432, 22.596], [9.083, 9.109, 18.755], [4.062, 4.934, 15.087], [7.833, 7.494, 18.699], [6.159, 3.924, 22.385], [3.305, 2.182, 24.396], [7.793, 2.976, 13.969], [9.443, 0.664, 16.589], [5.417, 0.371, 15.921], [0.9, 0.639, 20.166], [0.918, 7.444, 22.402], [7.702, 0.211, 18.216], [8.882, 3.934, 22.584], [4.75, 5.677, 22.868], [8.552, 2.179, 24.396], [10.0, 5.682, 22.88], [2.162, 3.931, 23.974], [3.798, 1.849, 19.09], [6.165, 0.421, 22.39], [1.368, 7.281, 15.399], [6.114, 5.67, 24.346], [7.658, 4.063, 15.86], [7.642, 9.214, 20.44], [0.986, 7.318, 20.322], [6.425, 7.435, 20.181], [6.11, 2.178, 24.343], [3.958, 4.114, 18.919], [5.567, 7.303, 15.698], [2.168, 7.432, 23.984], [2.162, 0.431, 23.979], [2.054, 5.525, 20.08], [4.751, 9.178, 22.873], [8.557, 5.675, 24.405], [9.995, 2.183, 22.871], [5.004, 5.798, 20.701], [0.867, 9.19, 24.365], [4.746, 2.178, 22.866], [3.812, 1.982, 17.078], [5.257, 7.193, 18.549], [0.588, 1.624, 15.618], [6.337, 3.676, 20.226], [2.837, 7.875, 19.683], [7.408, 3.927, 23.973], [5.231, 6.452, 14.009], [10.004, 9.183, 22.885], [3.636, 7.43, 22.589], [6.572, 0.382, 20.277], [1.924, 2.423, 19.603], [7.499, 5.345, 19.898], [10.045, 4.186, 18.701], [3.696, 6.037, 19.116], [5.879, 2.814, 18.425], [7.577, 1.1, 13.306], [8.968, 1.219, 12.054], [2.294, 5.683, 15.366], [10.252, 2.187, 20.827], [1.798, 4.09, 16.346], [6.327, 1.304, 17.194], [9.337, 9.253, 16.825], [8.166, 2.274, 16.834], [0.626, 3.24, 15.88], [2.832, 0.052, 19.739], [4.874, 2.078, 11.628], [3.271, 5.993, 17.314], [3.64, 9.223, 19.883], [4.078, 1.179, 15.714], [5.774, 6.692, 17.039], [3.698, 1.183, 11.676], [5.142, 4.672, 12.593], [10.381, 0.413, 18.513], [0.031, 3.194, 12.764], [10.342, 7.297, 18.675], [1.84, 8.3, 13.647], [5.988, 2.323, 12.724], [5.922, 2.882, 15.886], [3.218, 6.994, 13.798], [0.266, 7.857, 12.698], [9.014, 5.8, 18.68], [6.802, 5.072, 14.301], [5.26, 5.736, 10.145], [5.228, 4.566, 11.04], [3.073, 1.417, 14.634]]}, "run_times": ["melt and quench of 2 cells with the learned potential PET-MAD, 64 runs (177 atoms): 2,100 to 5,420 s each on 4 vCPUs (AMD EPYC, Intel Xeon).", "r²SCAN relaxation, 127 runs (177 atoms): 115 to 738 s each on 16 vCPUs (AMD EPYC, Intel Xeon).", "HSE06 single point, 4 runs (177 atoms): 435 to 541 s each on 16 vCPUs (AMD EPYC)."]}